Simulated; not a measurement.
{"formula": "Hf2N2S", "space_group": "P-3m1", "property": "point defect", "of": {"defect": "Al on Hf's site"}, "method": {"name": "DD-RSH-CAM supercell at one k-point, with the atoms held where r²SCAN left them after a search in PBEsol, and corrected for its size", "program": "VASP 6.6.1, with our DFT code for the band gap and the permittivities, and pydefect 0.10.1 for the correction", "known_error": "Four deep acceptors' levels were 0.4 to 1.2 eV deeper than measured."}, "notes": ["Charges from +1 to −1 were calculated, in a supercell of 60 atoms whose images lie 9.6 Å apart. There, at one mean-value k-point, away from Γ, VASP relaxed nine defect structures with PBEsol, and then, with r²SCAN, the best at each charge that the defect held. A relaxation stops, often at its first step in the second functional, once it is predicted to gain under 4 meV more in the first or 8 meV in the second, and that gain is counted. One that runs out of steps may have up to 50 meV left. The size correction (after Kumagai and Oba) uses a static permittivity of 21 to 25 by axis.", "Only the nearest neighbours are listed, so longer bonds may be left out.", "A shallow level's depth isn't the hybrid's own, since the model takes its mass and permittivity from the study in r²SCAN.", "The remaining notes are on the crystal's structure and ground state.", "A real form can lie above another if it is made at high pressure or temperature. DFT can also misrank two forms, as r²SCAN puts rutile above anatase, and hcp Co above bcc.", "The gap in r²SCAN is typically 20 to 30% too narrow, by our tests."], "caution": "Some of these results are doubtful; see the notes after them.", "values": {"host_band_gap_eV": 1.89, "stable_charges": [0, -1], "transition_levels": [{"charges": "0/-1", "above_valence_band_eV": 0.01, "below_conduction_band_eV": 1.88, "kind": "shallow acceptor"}]}, "structure": {"cell": {"a": 3.579, "c": 6.418}, "sites": [["Hf", "2d", "1/3", "2/3", 0.2966], ["N", "2d", "1/3", "2/3", 0.6342], ["S", "1a", 0, 0, 0]], "relaxed_in": "r²SCAN", "starting_structure": "a calculated one from the Materials Project"}, "ground_state": {"method": "r²SCAN", "program": "our DFT code", "energy_above_hull_meV_per_atom": 15, "magnetic_order": "none"}, "notes_on_the_results": {"notes": ["VASP then ran DD-RSH-CAM on two of the defect's structures and on the perfect cell, with the atoms held. Those are the states that were stable in r²SCAN or might become so, and the hybrid hasn't tested any other charge. The valence-band top is the perfect cell's highest level, moved by r²SCAN's step from its k-point to the true top, and the gap of 1.9 eV is DD-RSH-CAM's by our DFT code. These values leave out spin–orbit coupling, which hardly changes the ground state's gap. DD-RSH-CAM's share of exact exchange falls from 100% at short range to 13% at long range, which is the inverse of the crystal's electronic permittivity, and is half way between at 0.3 Å. Where a band edge is made of d levels whose shell isn't full, DD-RSH-CAM's gap can be far too wide: by 1 to 3 eV in the monoxides from MnO to NiO (Liu et al., 2020, J. Phys.: Condens. Matter 32, 015502). In our tests it is 0.7 eV too wide in TiO₂, whose shell is empty, and in LiCoO₂, whose cobalt has no moment, it is 6.5 eV where HSE06 gives 4.2.", "As the Fermi level rises through the gap, the defect's charge goes from 0 to −1. (0/−1) is shallow: no deeper state of its hole was found, and a hydrogen-like model with a calculated band mass of 0.43 free-electron masses binds it by roughly 0.011 eV. No positive state was found to be stable in the gap.", "Counting from the valence-band top, the study from r²SCAN's energies, in HSE06's gap of 1.8 eV, has (0/−1) shallow, about 0.011 eV from the valence-band top by a hydrogen-like model.", "At a charge of −1, it has 4 N at 1.93 Å, where Hf had 4 N at 2.11 to 2.17 Å and 3 S at 2.81 Å (of which 3 S are now 3.23 Å away), and lies 0.4 Å off the site.", "In DD-RSH-CAM some of the charge is in a band at a charge of 0, so that state is left out.", "These further numbers aren't settled. A state at a charge of 0 isn't counted, since some of the charge is in a band. If it is counted, then by DD-RSH-CAM's own states, at 0 and −1, (0/−1) lies 0.09 eV inside the valence band. The energy of so spread a hole depends on the cell. At its one k-point, the perfect crystal's highest filled level lies 0.46 eV below the valence-band top, and the hole gains up to 0.24 eV by exchange with itself.", "The remaining notes are on the crystal's structure and ground state.", "The crystal lies 15 meV per atom above another structure of this formula, one built by analogy with a form of Zr₂N₂S, in space group P6_3/mmc."]}, "run_times": {"this_property": ["Our DFT code, r²SCAN DFPT permittivity and Born charges with their ground state (5 atoms, 243 k-points, further k-points of its own for the field's response): 20 s on 4 vCPUs (AMD EPYC).", "Our DFT code, RPA@r²SCAN dielectric matrix at one q-point with its ground state (5 atoms, 9 k-points, 639 empty bands, 150 eV screening cutoff): 7 s on 4 vCPUs (AMD EPYC).", "Our DFT code, DD-RSH-CAM single point (5 atoms, 243 k-points): 21 s on 16 vCPUs (AMD EPYC).", "Our DFT code, r²SCAN single point (5 atoms, 196 k-points): 5 s on 4 vCPUs (AMD EPYC).", "Our DFT code, HSE06 single point (5 atoms, 243 k-points): 13 s on 16 vCPUs (AMD EPYC).", "Our DFT code, r²SCAN single point with band energies (5 atoms, 320 k-points, bands at 4 k-points): 5 s on 4 vCPUs (AMD EPYC).", "Our DFT code, r²SCAN DFPT Γ-point phonons, permittivity and Born charges with their ground state (5 atoms, 243 k-points, further k-points of its own for the field's response): 32 s on 4 vCPUs (AMD EPYC).", "pydefect, finite-size charge corrections, 11 runs: 2 to 3 s each on 4 vCPUs (AMD EPYC), summing to 26 s.", "Its runs, timed or not, include those on the perfect crystal, and the semilocal search for the defect's structures."]}}